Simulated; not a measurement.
{"formula": "CaV(CO3)2", "space_group": "R-3", "property": "lattice thermal conductivity", "of": {"temperature_K": 600}, "method": {"name": "the phonons' Boltzmann equation with three-phonon, four-phonon and isotope scattering but none by spins, and wave-like tunnelling between branches, on forces from r²SCAN+U", "program": "The DFT code, phono3py 4.13 and FourPhonon 1.3, with our own scripts for the force constants", "known_error": "In our test of r²SCAN near 300 K on 44 crystals that are bonded in three dimensions, it lay typically 13% above single crystals' measured values and 50% above polycrystals', and one in ten was off by a factor of 2. None of those was a metal or a magnet, or held hydrogen."}, "notes": ["The crystal is taken as perfectly ordered, and any mixing of its elements on one kind of site, as in a solid solution, would usually lower the conductivity, and greatly if their masses differ widely.", "The conductivity is a mean over directions, for the perfect lattice as it is at 0 K, whether or not that survives to this temperature.", "The force constants were fitted to the forces in 142 randomly displaced supercells, with Born charges found by perturbation theory with PBEsol+U, on the crystal as relaxed in that, with a U of 2.4 eV on V.", "The forces are those of the ferromagnetic state that was calculated, at 0 K. Heat that the spins carry is left out, and so is their scattering of phonons. That scattering would lower the lattice's part, above all where the spins are disordered. In our test at 300 K, MnF₂, MnO and MnTe, and NiO and Fe₂O₃ with a U, came out at 0.7 to 1.4 times their measured conductivities, but Cr₂O₃ at 3.4 times.", "The strongest bonds set the cubic forces' share, which says little of a loosely held atom.", "The carriers' medians are weighted by the heat that each mode carries, and that of the free path needn't be the product of the other two. These medians follow whichever modes still carry the heat, so more scattering can raise them.", "Branches are counted from the lowest at each wavevector.", "The phonons' mesh has 1,089 wavevectors, and a listed mode's share of the heat is that of all its equivalent wavevectors together. The modes nearest Γ also stand for the longer waves that the mesh misses, so their shares, and those of the lowest frequencies, depend on the mesh. The four-phonon rates are sampled at random, so the lifetime and share of a mode that is scattered mostly that way can be far off.", "Tunnelling between branches is in the conductivity, and is left out of the shares of the heat and of the medians.", "The heat capacity and the diffusivity too are the vibrations' alone.", "Wavevectors q are in the reciprocal axes of the conventional cell.", "The remaining notes are on the crystal's structure and ground state.", "In our tests on oxides, the gap in r²SCAN with a U missed measured ones by 0.5 eV on average, and was about as often too wide as too narrow.", "r²SCAN+U can choose the wrong magnetic order, or give one to a crystal that really has none."], "caution": "Some of these results are doubtful; see the notes after them.", "values": {"conductivity_W_per_m_K": 3.6, "conductivity_by_axis_W_per_m_K": {"a": 3.8, "b": 3.8, "c": 3.1}, "isotopically_pure_conductivity_W_per_m_K": 3.6, "conductivity_in_100_nm_grains_W_per_m_K": 3.0, "conductivity_by_axis_within_one_100_nm_grain_W_per_m_K": {"a": 3.3, "b": 3.3, "c": 2.6}, "frequency_below_which_heat_is_carried_in_100_nm_grains_cm-1": {"50%": 96, "90%": 230}, "percent_of_heat_by_the_lowest_three_branches_in_100_nm_grains": 72, "lattice_thermal_diffusivity_mm2_per_s": 1.1, "isochoric_heat_capacity_MJ_per_m3_K": 3.12, "heat_carriers": {"median_free_path_nm": 10, "median_speed_km_per_s": 3.6, "median_lifetime_ps": 2.3, "percent_of_heat_capacity_that_carries_half_the_heat": 0.98}, "frequency_below_which_heat_is_carried_cm-1": {"50%": 83, "90%": 213}, "percent_of_heat_by_frequency_cm-1": {"0 to 50": 21, "50 to 100": 39, "100 to 150": 19, "150 to 200": 9, "200 to 250": 5, "250 to 300": 2, "over 300": 4}, "percent_of_heat_by_branch": {"1": 22, "2": 28, "3": 26, "4": 4, "5": 2, "6": 3, "7 to 30": 14}, "modes_that_carry_the_most_heat": [{"branch": 3, "at": "q = (1/11, 0, 0)", "equivalent_wavevectors": 6, "frequency_cm-1": 57, "speed_km_per_s": 8.0, "lifetime_ps": 7.9, "percent_of_heat": 6.1}, {"branch": 2, "at": "q = (1/11, 0, 0)", "equivalent_wavevectors": 6, "frequency_cm-1": 32, "speed_km_per_s": 5.1, "lifetime_ps": 14, "percent_of_heat": 4.4}, {"branch": 3, "at": "q = (0, 0, 1/3)", "equivalent_wavevectors": 2, "frequency_cm-1": 40, "speed_km_per_s": 5.7, "lifetime_ps": 23, "percent_of_heat": 3.2}, {"branch": 3, "at": "q = (0, 1/11, 1/3)", "equivalent_wavevectors": 6, "frequency_cm-1": 64, "speed_km_per_s": 6.5, "lifetime_ps": 5.6, "percent_of_heat": 2.6}, {"branch": 2, "at": "q = (1/11, 0, 1/3)", "equivalent_wavevectors": 6, "frequency_cm-1": 32, "speed_km_per_s": 3.4, "lifetime_ps": 17, "percent_of_heat": 2.1}, {"branch": 3, "at": "q = (1/11, 0, 1/3)", "equivalent_wavevectors": 6, "frequency_cm-1": 76, "speed_km_per_s": 7.4, "lifetime_ps": 3.4, "percent_of_heat": 2.0}, {"branch": 1, "at": "q = (1/11, 0, 0)", "equivalent_wavevectors": 6, "frequency_cm-1": 25, "speed_km_per_s": 4.1, "lifetime_ps": 9.1, "percent_of_heat": 1.9}, {"branch": 1, "at": "q = (0, 1/11, 1/3)", "equivalent_wavevectors": 6, "frequency_cm-1": 36, "speed_km_per_s": 4.2, "lifetime_ps": 9.6, "percent_of_heat": 1.8}], "heat_capacity_weighted_anharmonic_linewidth_percent_of_frequency": 3.7, "that_linewidth_without_four_phonon_scattering_percent": 2.3, "cubic_forces_at_classical_thermal_displacements_percent_of_harmonic": 18, "four_phonon_percent_of_heat_carrying_phonons_scattering": 23, "tunnelling_percent_of_conductivity": 16}, "structure": {"cell": {"a": 4.872, "c": 16.019}, "sites": [["Ca", "3a", 0, 0, 0], ["V", "3b", 0, 0, 0.5], ["C", "6c", 0, 0, 0.2438], ["O", "18f", 0.0224, 0.2744, 0.2447]], "relaxed_in": "r²SCAN+U (U = 1 eV on V)", "starting_structure": "a calculated one from the Open Quantum Materials Database"}, "ground_state": {"method": "r²SCAN+U", "program": "dft", "energy_above_hull_meV_per_atom": 15, "magnetic_order": "ferromagnetic", "kind_of_order_is_decided_in_this_method": false}, "notes_on_the_results": {"notes": ["The conductivity would be 47% higher without four-phonon scattering, and unchanged in the relaxation-time approximation. The rise without four-phonon scattering is more than those collisions' share suggests, partly since it rests on modes with little other scattering, which are sampled coarsely.", "Our own correction for the longest sound waves, which phono3py's mesh samples poorly, gives 10% of the conductivity.", "The grains' walls are taken to scatter every phonon. The conductivity in grains includes 0.56 W/(m K) of tunnelling, which was calculated again with the walls' scattering added to the modes' widths. The values by axis within one grain include tunnelling.", "Tunnelling isn't calculated again for the mean values without four-phonon scattering and with one isotope of each element, but is held at 0.56 W/(m K).", "By the fitted force constants, the lowest optical mode at Γ is 142 cm⁻¹, with 66% of its kinetic energy on O and 29% on Ca; and the lowest mode of the waves that double the cell, at q = (0, 1/2, 1), is 88 cm⁻¹, moving the atoms mostly perpendicular to c, with 38% of its kinetic energy on O, 29% on Ca and 27% on V. A mode can be low because its atoms are heavy, so these shares needn't show which atom is held most loosely.", "A separate calculation of its harmonic spectrum, by frozen waves, found no imaginary mode at its own wavevectors.", "The remaining notes are on the crystal's structure and ground state.", "The magnetic order is undecided, since the lowest states are too close to rank with confidence.", "The gap depends on the order: in r²SCAN+U and on the same k-points, another state, with opposed spins and no net moment, has a gap that is 0.08 eV wider."]}, "run_times": {"this_property": ["Drawing of randomly displaced supercells: 1 s on 4 vCPUs (Intel Xeon).", "r²SCAN+U single point, 102 runs (spin-polarised): from 6 s (40 atoms, 2×2×2 k-mesh) to 23 s (50 atoms, 12 k-points) on 16 vCPUs (AMD EPYC), summing to 20 min.", "r²SCAN+U single point, 44 runs (spin-polarised): from 9 s (30 atoms, 6 k-points) to 26 s (50 atoms, 4 k-points) on 4 vCPUs (AMD EPYC), summing to 12 min.", "PBEsol+U single point, 2 runs (10 atoms, spin-polarised): 20 s (98 k-points) and 46 s (432 k-points) on 4 vCPUs (Intel Xeon).", "PBEsol+U relaxation (10 atoms, 98 k-points, spin-polarised, 6 steps): 39 s on 4 vCPUs (Intel Xeon).", "PBEsol+U single point with band energies, 2 runs (10 atoms, 432 k-points, spin-polarised): 11 s (bands at 139 k-points) and 13 s (bands at 75 k-points) on 16 vCPUs.", "PBEsol+U single point with band energies (10 atoms, 432 k-points, bands at 57 k-points, spin-polarised): 18 s on 4 vCPUs (AMD EPYC).", "PBEsol+U DFPT permittivity and Born charges with their ground state (10 atoms, 196 k-points, further k-points of its own for the field's response, spin-polarised): 28 s on 16 vCPUs (AMD EPYC).", "phono3py and FourPhonon, phonon Boltzmann transport with three-phonon scattering and randomly sampled four-phonon processes, after a fit of force constants to given forces (10 atoms, 1,089 three-phonon q-points): 7.0 min on 16 vCPUs (AMD EPYC).", "Together these used 8.4 vCPU-hours."]}}